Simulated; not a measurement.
{"formula": "Ca2Pt7AlP3", "space_group": "I-4m2", "property": "surface energy and work function", "of": {"face": "(1 0 1)", "terminations": ["half a plane of Ca, with Pt at 0.51 Å beneath it as cut", "half a plane of Ca, with Pt at 0.37 Å, Al at 0.66 Å, Pt at 0.94 Å, Ca at 1.32 Å and P at 1.65 Å beneath it as cut"]}, "method": {"name": "r²SCAN on a slab", "program": "dft", "known_error": "In our r²SCAN tests, work functions were 0.2 eV too low on average and up to 0.7 (37 faces of 16 crystals), and five elements' mean surface energies within 21% of measurement; compounds' are untested."}, "notes": ["The surface stress is rough: in our test on one face of a metal, it went from 0.8 to 1.9 N/m with the mesh and the thickness.", "The cut leaves half of one plane on each side, and a face that ends in a whole plane can have very different values.", "The cut breaks 11.0 Pt–Pt (2.78 to 2.83 Å), 9.1 Ca–P (3.02 to 3.08 Å), 7.3 Pt–Al (2.78 to 2.83 Å) and 5.5 Pt–P (2.32 to 2.43 Å) bonds per nm², for the two new faces together.", "The slab's two sides differ, so its energy and stress are their means, and any pair of numbers is in the order of the terminations.", "The slab is bare and stoichiometric. A learned potential (PET-OMat) chose its cut and starting positions, from which r²SCAN relaxed it, with its middle held. A reconstruction may have been missed, and no other thickness was tried.", "The values leave out spin–orbit coupling."], "values": {"mean_surface_energy_J_per_m2": 1.36, "work_function_eV": [3.91, 3.47], "mean_tensile_surface_stress_averaged_over_directions_N_per_m": 1.3, "outer_atoms_move_out_from_slab_middle_A": [{"Ca": -0.12}, {"Ca": -0.03}]}, "structure": {"cell": {"a": 4.008, "c": 26.998}, "sites": [["Ca", "4e", 0, 0, 0.3339], ["Pt", "2a", 0, 0, 0], ["Pt", "4e", 0, 0, 0.2064], ["Pt", "4f", 0, 0.5, 0.0711], ["Pt", "4f", 0, 0.5, 0.5731], ["Al", "2b", 0, 0, 0.5], ["P", "2c", 0, 0.5, 0.25], ["P", "4e", 0, 0, 0.1219]], "relaxed_in": "r²SCAN", "starting_structure": "a calculated one from the Materials Project", "slab": {"atoms": 78, "thickness_A": 11.9, "surface_cell": {"a": 8.02, "b": 13.79, "gamma": 98.4}}}, "ground_state": {"method": "r²SCAN", "program": "dft", "energy_above_hull_meV_per_atom": 0, "magnetic_order": "none"}, "notes_on_the_results": {"notes": ["Another cut of this face gives 1.38 J/m², as the mean of its two sides."]}, "run_times": {"this_property": ["The learned potential PET-OMat, first guess at the structure, which DFT may not use (13 atoms): 8 s on 4 vCPUs (AMD EPYC).", "The learned potential PET-OMat, screening and relaxations of candidate slabs, 3 runs (at most 112 atoms): from 57 s (1 face) to 7.2 min (12 faces) on 16 vCPUs (AMD EPYC), summing to 9.7 min.", "r²SCAN relaxation in a fixed cell, 5 runs (cell with vacuum): from 20 s (13 atoms, 81 k-points, 5 steps) to 3.2 min (65 atoms, 21 k-points, 7 steps) on 16 vCPUs, summing to 9.5 min.", "r²SCAN single point, 10 runs: from 14 s (13 atoms, 196 k-points, cell with vacuum) to 3.3 min (26 atoms, 490 k-points) on 16 vCPUs, summing to 17 min.", "Together these used 9.6 vCPU-hours.", "These runs were for 5 cuts of its faces together."]}}